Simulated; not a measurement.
{"formula": "Pd7GaP2Te2", "space_group": "I4/mmm", "property": "Bader charges", "method": {"name": "r²SCAN, with Bader's analysis of the density", "program": "our DFT code", "known_error": "In our tests on over 100 crystals, our DFT code's and VASP's mean charges of an element differed by 0.01 e in the median, and by about 0.3 e at most, in perchlorates, where our DFT code's match a calculation with all the electrons."}, "notes": ["Sites are numbered by element in the order of the structure's list, and are given only where an element's atoms differ by 0.05 e or more.", "A Bader charge is not an oxidation state: in a salt it's usually smaller, and in an alloy it also counts how the atoms share the space.", "Our own script averages the atoms' charges, and gives any maximum of the density on a bond between two like atoms of a non-metal or metalloid to those atoms.", "Electrons between the atoms, as in an electride, count as an atom's unless the density has a maximum there.", "The values leave out spin–orbit coupling."], "structure": {"cell": {"a": 3.908, "c": 28.366}, "sites": [["Pd", "2a", 0, 0, 0], ["Pd", "4e", 0, 0, 0.1971], ["Pd", "8g", 0, 0.5, 0.0704], ["Ga", "2b", 0, 0, 0.5], ["P", "4e", 0, 0, 0.1156], ["Te", "4e", 0, 0, 0.2932]], "relaxed_in": "r²SCAN", "starting_structure": "a calculated one from the Alexandria database"}, "values": {"mean_charges_e": {"Pd": -0.15, "Ga": 0.64, "P": 0.08, "Te": 0.12}, "charges_of_unlike_sites_e": {"Pd1": -0.3, "Pd2": -0.1, "Pd3": -0.13}, "mean_basin_volumes_Å3": {"Pd": 17.0, "Ga": 12.5, "P": 16.5, "Te": 25.9}}, "ground_state": {"method": "r²SCAN", "program": "our DFT code", "energy_above_hull_meV_per_atom": 48, "magnetic_order": "none"}, "run_times": {"this_property": ["Our DFT code, r²SCAN single point with Bader charges (12 atoms, 400 k-points): 28 s on 4 vCPUs (AMD EPYC)."]}}